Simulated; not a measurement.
{"formula": "Rh2PdSn4", "space_group": "C2/m", "property": "relaxed structure and formation energy", "method": {"name": "r²SCAN", "program": "dft", "known_error": "On alloys and other crystals with few anions or none in our tests, it missed measured formation enthalpies by 0.05 eV per atom and volumes by 1.5% on average. Its competing phases and elements may have used any of our builds. Put on one zero, their energies agreed within 0.13 meV per atom in nine of ten, but about one magnetic run in fifty ended in another state."}, "notes": ["A learned potential took the relaxation's first steps, and DFT finished it. No distortion of lower symmetry was looked for, except any that an order of spins or orbitals brings, so the crystal may be unstable against one.", "The values with spin–orbit coupling rest on a further run, with no atom moved. All the others leave it out.", "The hull is built from a list of measured and predicted phases of these elements, in the same method. Most of those were relaxed by a learned potential and then loosely by DFT, which in a few left the potential's cell as it was.", "In our tests the cohesive energies of 22 transition metals missed by 0.4 eV per atom on average, and a compound carries its elements' errors in proportion.", "The states at the Fermi level are averaged over about 0.1 eV.", "A label such as Sn1 counts that element's sites, in the structure's order.", "The formation energy is relative to fcc Rh, fcc Pd (ferromagnetic in r²SCAN, unlike the real metal; the moments lower that metal by about 10 meV per Pd atom) and grey Sn.", "Our list of phases has no other structure of this formula, so none was compared.", "r²SCAN puts grey tin, the reference for Sn, about 0.1 eV per atom too far below white tin, the metal (against the real difference in Mehl et al., arXiv:2010.07168). So a metal's formation energy can be about 0.1 eV too high for each Sn atom, as our fit to measured intermetallics also finds, with a wide scatter. That changes its energy above the hull only where elemental Sn is a competing phase."], "structure": {"cell": {"a": 13.41, "b": 3.622, "c": 6.559, "beta": 116.52}, "sites": [["Rh", "4i", 0.2482, 0, 0.2995], ["Pd", "2a", 0, 0, 0], ["Sn", "4i", 0.1013, 0, 0.4692], ["Sn", "4i", 0.354, 0, 0.0313]], "relaxed_in": "r²SCAN", "before_relaxation": {"source": "a calculated one from the Alexandria database", "space_group": "C2/m", "cell": {"a": 13.579, "b": 3.63, "c": 6.602, "beta": 116.76}, "sites": [["Rh", "4i", 0.2478, 0, 0.2996], ["Pd", "2a", 0, 0, 0], ["Sn", "4i", 0.1006, 0, 0.4682], ["Sn", "4i", 0.3553, 0, 0.0356]]}}, "values": {"formation_energy_eV_per_atom": -0.408, "energy_above_hull_meV_per_atom": 59, "cohesive_energy_eV_per_atom": 4.41, "band_gap_eV": 0.0, "states_at_fermi_level_per_eV_per_atom": 0.32, "unenhanced_sommerfeld_coefficient_mJ_per_K2_per_mol_of_atoms": 0.76, "density_g_per_cm3": 9.17, "volume_Å3_per_atom": 20.36, "magnetic_order": "none", "formation_energy_with_spin_orbit_eV_per_atom": -0.403, "band_gap_with_spin_orbit_eV": 0.0, "states_at_fermi_level_with_spin_orbit_per_eV_per_atom": 0.32, "dimensions_of_bonding": 3, "is_polar": false, "nearest_neighbours_Å": {"Rh–Sn": 2.63, "Pd–Sn": 2.74}, "neighbours": {"Rh": "6 Sn at 2.63 to 2.71 Å, 1 Pd at 3.02 Å and 2 Rh at 3.18 Å", "Pd": "6 Sn (4 at 2.74 and 2 at 2.75 Å) and 2 Rh at 3.02 Å", "Sn1": "3 Rh (2 at 2.63 and 1 at 2.66 Å), 1 Pd at 2.75 Å and 1 Sn at 2.92 Å", "Sn2": "3 Rh (2 at 2.69 and 1 at 2.71 Å), 2 Pd at 2.74 Å and 2 Sn at 3.20 Å"}, "shortest_distances_of_other_pairs_Å": {"Pd–Pd": 3.62}, "lowest_mixture_of_other_formulas": [{"formula": "RhPdSn2", "space_group": "Pmc2_1", "share_of_atoms": 0.571, "formation_energy_eV_per_atom": -0.511, "structure_is_by_analogy": true}, {"formula": "RhSn2", "space_group": "Fm-3m", "share_of_atoms": 0.429, "formation_energy_eV_per_atom": -0.407, "structure_is_by_analogy": true}], "energy_above_that_mixture_meV_per_atom": 59}, "notes_on_the_results": {"notes": ["No lower state came from starting with parallel spins."]}, "run_times": {"relaxation_and_ground_state": ["The learned potential PET-MAD, first guess at the structure, which DFT may not use (7 atoms): 12 s on 4 vCPUs (Intel Xeon).", "r²SCAN single point, 4 runs (7 atoms): from 6 s (240 k-points, light settings) to 10 s (240 k-points, spin-polarised, light settings) on 4 vCPUs, summing to 34 s.", "r²SCAN single point (7 atoms, 648 k-points): 12 s on 16 vCPUs (Intel Xeon).", "r²SCAN relaxation, 2 runs (7 atoms, 6 steps): 7 s (288 k-points) and 20 s (648 k-points) on 16 vCPUs.", "r²SCAN single point with band energies (7 atoms, 324 k-points, bands at 414 k-points): 9 s on 16 vCPUs (AMD EPYC).", "r²SCAN single point with density of states (7 atoms, 135 k-points, 1,080-point k-mesh for the density of states): 9 s on 16 vCPUs (Intel Xeon).", "r²SCAN+SOC single point with density of states (7 atoms, 135 k-points, 1,080-point k-mesh for the density of states): 30 s on 16 vCPUs (Intel Xeon).", "Together these used 26 vCPU-minutes."]}}